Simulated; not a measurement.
{"series": "Guests put into the same voids of amorphous Cu₅₀Zr₅₀, in which only the guest changes", "guest": "Ga", "host": "amorphous Cu₅₀Zr₅₀", "what": "One extra Ga atom, put in turn into each cell's roomiest void and the roomiest that lies 4.5 Å or more from that, and the lowest way that was found out of the place in which it comes to rest. That can be the site of a host atom, which it has pushed away. These are single hops, often uphill or with neighbours moving too, and not a path across the film.", "method": "Plane-wave PAW DFT in our DFT code, in neutral cells at the host's own lattice, with a Gaussian smearing of 0.1 eV and no vibrational terms. r²SCAN relaxed the atoms to about 0.025 eV/Å, and ran climbing-image elastic bands to 0.06, at the one k-point (¼, ¼, ¼) and without the program's default test that a top has only one unstable direction. Its energies are single points with a search for lower electronic states, on a shifted 2×2×2 mesh, with a smooth cutoff centred on 510 eV, and are extrapolated to no smearing. PBEsol and RPBE have the same structures, scaled to the host's volume in that functional, with no relaxation or search of their own, so a very low barrier can come out negative. They start from r²SCAN's state, or for a foreign guest from V to Ni afresh, with a moment on it.", "search": "The learned potential PET-MAD-S 1.6 let the guest fall, up to six times, to any lower state that it found within 2 Å or behind a barrier under 0.3 eV. It then pulled it in up to 16 directions until it rested in a well 2 Å or more away, and relaxed up to six of those paths. r²SCAN ran up to four of the lowest. From r²SCAN's start, another learned potential then made bands to up to 32 points around the guest, and r²SCAN ran up to three of the lowest. Where r²SCAN met a lower start, both searches proposed again from there, for up to six rounds in all. r²SCAN's lowest band from the last start that moves the guest 1.8 Å or more is given, with any that ends in a well preferred.", "definitions": "The solution energy is the cell's with the guest, less the host's and that of an atom of the guest's element. Where the host relaxed to a lower state once the guest was taken out, that state is the reference (host_settled_by_eV). The barrier is the path's top over its start, and the top over the element is the sum of those two. Any settling of the glass along the path counts in its top and end. An element's reference is its crystal, relaxed in each functional: orthorhombic (α) Ga. A rate is (kT/h) exp(−barrier/kT), with that prefactor assumed, for a guest that is already at the start. It ignores the hop back, and so is no rate of diffusion. Neighbours lie within 0.45 Å of the sum of the two covalent radii. Charges and volumes are Bader's, and are null where the program warned of unstable basins at or beside the guest, and for Be, whose charges proved erratic. Moments are Hirshfeld's, and in a host that is otherwise no magnet a small one on the cell alone may be an artefact. atoms_near lists those within 3.6 Å of the guest, by their x, y and z from it in Å. band is at the one k-point, and gives each image's distance of the guest from its start in Å, and its energy in eV. Of the other bands, an unfinished one was usually stopped as too high, so its top is no saddle, and one to no well ends under 0.05 eV below its top. band's_warnings are the program's own codes. estimated_change_at_a_relaxed_volume_eV comes from the pressures and the bulk modulus, and isn't included in any value.", "lab_check": "This missed its check. In 16 scored cases in glasses of metals alone, the main method's mean barrier was on average 48% from the measured activation energy of diffusion (Hahn et al., 1987; Dörner and Mehrer, 1991; Sharma et al., 1994; Faupel et al., 2003; Rigoni et al., 2024), and too low in all, where our mark was 20%. So these single hops' barriers and rates shouldn't be taken for those of long-range diffusion. Changes between guests in one glass were off by a mean of 0.18 eV, or 65% of their measured size, and 8 of the 8 over 0.3 eV had the right sign. Ag's mean barrier in CuZr was 32% over a doubtful measurement that we had set aside beforehand. No solution energy was checked.", "known_errors": "Sites differ, so in nitrides and carbides a case's mean solution energy has a standard error of about 0.24 eV (34% of its typical size), and its mean barrier one of 0.23 eV (18%). In other hosts those are 0.16 eV (26%) and 0.18 eV (16%). A missed path leaves a barrier too high, and a missed site leaves a solution energy too high and usually its barrier too low. A settling of the glass that no run exposed counts as binding, and leaves a solution energy too low. The later rounds of the search lowered the first round's top by over 0.1 eV in 161 of 791 voids. In 5% of hops the motion across the top is chiefly the host's, so the barrier of the guest's own step may differ. In 15 cases, a search twice as hard from another seed moved 90 solution energies by a mean of 0.24 eV (31% of their mean size): 22 down and 14 up by over 0.1 eV, and at worst by 2.0. It moved 88 barriers by a mean of 0.29 eV (22% of their mean size): 22 down and 24 up by over 0.1 eV, and at worst by 2.5. It moved those 15 cases' mean barriers by a mean of 0.16 eV (12% of their mean size). Going from the one k-point to the mesh moved 1309 barriers of voids and vacancies by a mean of 0.05 eV (5% of their mean size), and a 3×3×3 mesh then moved 16 voids' barriers by a mean of 0.02 eV (1% of their mean size). VASP's r²SCAN, on the same structures, differed from 23 barriers by a mean of 0.005 eV (0.5% of their mean size). The test of a top's order left 13 voids' barriers unchanged, 12 of them in metallic glasses. Three more, in trial cells of nitrides, gave no comparison, as the repeat found a lower start. No larger cell was tried.", "the_host": {"cells": "3 periodic cells with no surface, chosen from four or five for a low energy and no strong Bragg peak, though so small a cell can be partly ordered or demixed. Learned potentials quenched them from the melt (NEP89, under 1 GPa, at about 1 and 6 K/ps). The learned PET-MAD-S 1.6 annealed each briefly and kept whichever of 530 or more local disturbances, swaps of unlike atoms among them, lowered it, and r²SCAN relaxed it to about zero stress. Such a glass can still settle further, and a deposited film can be more porous, less pure or crystalline.", "atoms_in_a_cell": {"Cu": 50, "Zr": 50}, "in_r²SCAN_without_spin": {"density_g_cm3": 7.39, "one_cell's_rough_bulk_modulus_GPa": 120, "states_at_the_Fermi_level_per_eV_and_atom": 0.82}}, "over_the_voids": {"solution_energy_eV": {"count": 6, "mean": {"r²SCAN": -0.68, "PBEsol": -0.56, "RPBE": -0.49}, "r²SCAN's_range": [-0.94, -0.34], "r²SCAN's_standard_error": 0.09, "methods'_agreement_beyond_0.05_eV": {"on_each_member's_sign": {"agree": 6, "disagree": 0}, "on_each_pair's_order": {"agree": 12, "disagree": 0, "too_close_to_tell": 3}}}, "barrier_eV": {"count": 6, "mean": {"r²SCAN": 0.8, "PBEsol": 0.76, "RPBE": 0.74}, "r²SCAN's_range": [0.3, 1.33], "r²SCAN's_standard_error": 0.16, "methods'_agreement_beyond_0.05_eV": {"on_each_member's_sign": {"agree": 6, "disagree": 0}, "on_each_pair's_order": {"agree": 14, "disagree": 0, "too_close_to_tell": 1}}}, "top_over_the_element_eV": {"count": 6, "mean": {"r²SCAN": 0.12, "PBEsol": 0.19, "RPBE": 0.24}, "r²SCAN's_range": [-0.05, 0.4], "r²SCAN's_standard_error": 0.08, "methods'_agreement_beyond_0.05_eV": {"on_each_member's_sign": {"agree": 3, "disagree": 0, "too_close_to_tell": 3}, "on_each_pair's_order": {"agree": 11, "disagree": 1, "too_close_to_tell": 3}}}}, "voids": [{"cell": 1, "solution_energy_eV": {"r²SCAN": -0.69, "PBEsol": -0.57, "RPBE": -0.52}, "barrier_eV": {"r²SCAN": 0.75, "PBEsol": 0.66, "RPBE": 0.68}, "top_over_the_element_eV": {"r²SCAN": 0.06, "PBEsol": 0.09, "RPBE": 0.16}, "end_over_start_eV": {"r²SCAN": 0.35, "PBEsol": 0.22, "RPBE": 0.29}, "log10_of_the_hop's_rate_per_s": {"100 °C": {"r²SCAN": 2.7, "PBEsol": 4.0, "RPBE": 3.7, "spread": 1.3}, "400 °C": {"r²SCAN": 7.5, "PBEsol": 8.2, "RPBE": 8.1, "spread": 0.7}}, "in_r²SCAN": {"start's_distance_from_the_void_Å": 0.2, "at_the_start": {"neighbours": {"Zr": {"count": 8, "shortest_Å": 2.62, "mean_Å": 2.81}}, "charge_e": -1.81, "volume_Å³": 23.8, "moment_μB": 0.0, "atoms_near": "Zr 0.06 0.30 2.60; Zr -1.33 1.92 -1.25; Zr 2.49 -0.74 0.59; Zr 0.13 -1.93 -1.89; Zr -2.66 -0.84 -0.12; Zr 1.63 2.34 0.83; Zr 1.66 0.85 -2.32; Zr -0.49 -2.65 1.49; Cu -1.36 -0.05 -3.10"}, "host_atoms_displaced_over_1_Å_at_the_start": {}, "rise_in_the_cell's_pressure_on_insertion_GPa": 1.32, "estimated_change_at_a_relaxed_volume_eV": {"solution_energy": -0.08, "barrier": 0.01}, "at_the_top": {"neighbours": {"Cu": {"count": 1, "shortest_Å": 2.87, "mean_Å": 2.87}, "Zr": {"count": 8, "shortest_Å": 2.61, "mean_Å": 2.82}}, "charge_e": -1.7, "volume_Å³": 23.2, "moment_μB": 0.0, "atoms_near": "Zr -0.63 1.01 2.33; Zr -0.28 -1.71 -2.03; Zr 2.38 -1.24 -0.11; Zr -1.56 2.04 -1.06; Cu 1.17 -1.13 2.37; Zr 1.41 2.47 0.65; Zr -2.89 -0.58 -0.15; Zr 1.20 1.05 -2.49; Zr -0.84 -2.48 1.36; Cu -1.79 0.26 -3.05"}, "moving_most_across_the_top": "Zr, 2.7 Å from the guest", "at_the_end": {"neighbours": {"Cu": {"count": 3, "shortest_Å": 2.46, "mean_Å": 2.56}, "Zr": {"count": 7, "shortest_Å": 2.73, "mean_Å": 2.98}}, "charge_e": null, "moment_μB": 0.0}, "jump_Å": 2.28, "neighbours_left_behind": 3, "other_atoms_that_moved_over_1_Å": ["Zr 2.2", "Zr 1.6", "Cu 1.3", "Cu 1.1"], "band": [[0.0, 0.0], [0.2, 0.12], [0.3, 0.59], [0.5, 0.82], [0.5, 0.75], [0.7, 0.52], [0.9, 0.61], [1.3, 0.71], [1.8, 0.55], [2.1, 0.4], [2.3, 0.34]], "other_bands'_tops_eV": ["0.96", "1.06", "0.96 (unfinished)", "1.05 (unfinished)", "1.06 (unfinished)"], "moved_with_spin": false, "rise_in_the_cell's_pressure_from_start_to_top_GPa": -0.07}}, {"cell": 1, "took_the_site_of_a_host_atom": "Zr", "doubts": ["Some of these results are doubtful; see the notes after them."], "solution_energy_eV": {"r²SCAN": -0.82, "PBEsol": -0.58, "RPBE": -0.54}, "barrier_eV": {"r²SCAN": 0.83, "PBEsol": 0.77, "RPBE": 0.72}, "top_over_the_element_eV": {"r²SCAN": 0.01, "PBEsol": 0.19, "RPBE": 0.19}, "end_over_start_eV": {"r²SCAN": -0.14, "PBEsol": -0.37, "RPBE": -0.25}, "log10_of_the_hop's_rate_per_s": {"100 °C": {"r²SCAN": 1.7, "PBEsol": 2.4, "RPBE": 3.1, "spread": 1.4}, "400 °C": {"r²SCAN": 7.0, "PBEsol": 7.3, "RPBE": 7.7, "spread": 0.7}}, "in_r²SCAN": {"start's_distance_from_the_void_Å": 2.3, "at_the_start": {"neighbours": {"Cu": {"count": 4, "shortest_Å": 2.46, "mean_Å": 2.56}, "Zr": {"count": 6, "shortest_Å": 2.77, "mean_Å": 2.93}}, "charge_e": -0.79, "volume_Å³": 19.2, "moment_μB": 0.0, "atoms_near": "Cu -0.95 2.09 -0.89; Cu -0.46 -1.89 -1.52; Cu -1.92 1.20 1.38; Cu -1.96 -1.53 0.99; Zr 0.01 -0.17 2.76; Zr 0.24 0.43 -2.85; Zr 0.58 -2.74 0.81; Zr 2.94 0.10 -0.05; Zr -2.66 -0.15 -1.41; Zr 0.78 2.82 0.84; Cu 1.95 2.15 -1.63"}, "host_atoms_displaced_over_1_Å_at_the_start": {"Cu": 1, "Zr": 1}, "rise_in_the_cell's_pressure_on_insertion_GPa": 1.3, "estimated_change_at_a_relaxed_volume_eV": {"solution_energy": -0.08, "barrier": -0.01}, "at_the_top": {"neighbours": {"Cu": {"count": 4, "shortest_Å": 2.41, "mean_Å": 2.44}, "Zr": {"count": 6, "shortest_Å": 2.69, "mean_Å": 2.91}}, "charge_e": -0.83, "volume_Å³": 17.7, "moment_μB": 0.0, "atoms_near": "Cu -0.45 2.19 -0.90; Cu 0.05 -1.85 -1.56; Cu -1.62 -1.52 1.04; Cu -1.48 1.35 1.43; Zr 2.68 -0.09 0.02; Zr 0.53 -0.09 2.71; Zr -2.37 -0.13 -1.49; Zr 0.62 0.51 -2.86; Zr 1.01 -2.71 0.81; Zr 1.30 2.82 0.84"}, "moving_most_across_the_top": "Cu, 4.8 Å from the guest", "at_the_end": {"neighbours": {"Cu": {"count": 4, "shortest_Å": 2.32, "mean_Å": 2.56}, "Zr": {"count": 6, "shortest_Å": 2.73, "mean_Å": 2.89}}, "charge_e": -0.69, "volume_Å³": 17.6, "moment_μB": 0.0}, "jump_Å": 2.18, "neighbours_left_behind": 3, "other_atoms_that_moved_over_1_Å": ["Cu 2.4", "Zr 2.1", "Cu 1.7", "Cu 1.7"], "band": [[0.0, 0.0], [0.2, 0.17], [0.4, 0.58], [0.5, 0.73], [0.6, 0.69], [0.8, 0.55], [1.0, 0.32], [1.2, 0.12], [1.6, -0.02], [1.9, -0.13], [2.2, -0.28]], "other_bands'_tops_eV": ["0.73", "1.54 (unfinished)", "2.24 (unfinished)"], "moved_with_spin": false, "rise_in_the_cell's_pressure_from_start_to_top_GPa": 0.06}, "notes_on_the_results": {"doubts": ["The motion across the top is chiefly that of other atoms, so the barrier of the hopping atom's own step may differ."]}}, {"cell": 2, "solution_energy_eV": {"r²SCAN": -0.94, "PBEsol": -0.92, "RPBE": -0.81}, "barrier_eV": {"r²SCAN": 1.33, "PBEsol": 1.4, "RPBE": 1.36}, "top_over_the_element_eV": {"r²SCAN": 0.4, "PBEsol": 0.48, "RPBE": 0.55}, "end_over_start_eV": {"r²SCAN": 0.43, "PBEsol": 0.52, "RPBE": 0.47}, "log10_of_the_hop's_rate_per_s": {"100 °C": {"r²SCAN": -5.1, "PBEsol": -6.0, "RPBE": -5.4, "spread": 0.9}, "400 °C": {"r²SCAN": 3.2, "PBEsol": 2.7, "RPBE": 3.0, "spread": 0.5}}, "in_r²SCAN": {"start's_distance_from_the_void_Å": 0.3, "at_the_start": {"neighbours": {"Cu": {"count": 3, "shortest_Å": 2.46, "mean_Å": 2.59}, "Zr": {"count": 6, "shortest_Å": 2.68, "mean_Å": 2.77}}, "charge_e": null, "moment_μB": 0.0, "cell's_moment_μB": 1.6, "atoms_near": "Cu -0.45 -1.20 -2.10; Cu 0.17 -1.70 1.79; Zr -0.58 0.83 2.48; Zr 2.25 -1.41 -0.59; Zr 1.03 1.18 -2.25; Zr -2.19 1.49 -0.83; Zr -2.14 -1.86 -0.03; Cu -0.06 2.84 0.19; Zr 2.22 1.63 0.84; Cu 0.17 -3.28 -0.36"}, "host_atoms_displaced_over_1_Å_at_the_start": {}, "rise_in_the_cell's_pressure_on_insertion_GPa": 0.93, "estimated_change_at_a_relaxed_volume_eV": {"solution_energy": -0.04, "barrier": -0.03}, "at_the_top": {"neighbours": {"Cu": {"count": 1, "shortest_Å": 2.28, "mean_Å": 2.28}, "Zr": {"count": 7, "shortest_Å": 2.55, "mean_Å": 2.82}}, "charge_e": -1.41, "volume_Å³": 21.8, "moment_μB": 0.0, "cell's_moment_μB": 1.6, "atoms_near": "Cu -0.74 1.41 1.63; Zr 0.32 -1.00 -2.32; Zr 1.97 0.07 1.73; Zr -2.54 -0.66 -0.71; Zr 1.94 1.82 -1.04; Zr -1.06 -1.39 2.26; Zr -0.98 1.87 -2.01; Zr 1.18 -3.01 0.04; Cu -2.67 2.33 -0.02"}, "moving_most_across_the_top": "the guest", "at_the_end": {"neighbours": {"Cu": {"count": 2, "shortest_Å": 2.46, "mean_Å": 2.49}, "Zr": {"count": 8, "shortest_Å": 2.75, "mean_Å": 2.88}}, "charge_e": -1.31, "volume_Å³": 20.6, "moment_μB": 0.0, "cell's_moment_μB": 1.7}, "jump_Å": 2.97, "neighbours_left_behind": 4, "other_atoms_that_moved_over_1_Å": ["Cu 2.3", "Zr 1.2"], "band": [[0.0, 0.0], [0.0, 0.31], [0.1, 0.22], [0.9, 1.08], [1.7, 1.03], [2.0, 1.09], [2.1, 1.24], [2.8, 0.6], [2.9, 0.26], [3.0, 0.5], [3.0, 0.4]], "band's_warnings": ["neb_end_point"], "other_bands'_tops_eV": ["1.24", "1.27", "1.50", "1.60", "1.63 (unfinished)"], "moved_with_spin": false, "rise_in_the_cell's_pressure_from_start_to_top_GPa": 0.34}}, {"cell": 2, "solution_energy_eV": {"r²SCAN": -0.34, "PBEsol": -0.26, "RPBE": -0.22}, "barrier_eV": {"r²SCAN": 0.3, "PBEsol": 0.24, "RPBE": 0.23}, "top_over_the_element_eV": {"r²SCAN": -0.05, "PBEsol": -0.02, "RPBE": 0.01}, "end_over_start_eV": {"r²SCAN": 0.15, "PBEsol": 0.11, "RPBE": 0.15}, "log10_of_the_hop's_rate_per_s": {"100 °C": {"r²SCAN": 8.9, "PBEsol": 9.7, "RPBE": 9.7, "spread": 0.8}, "400 °C": {"r²SCAN": 10.9, "PBEsol": 11.4, "RPBE": 11.4, "spread": 0.5}}, "in_r²SCAN": {"start's_distance_from_the_void_Å": 0.6, "at_the_start": {"neighbours": {"Cu": {"count": 5, "shortest_Å": 2.34, "mean_Å": 2.56}, "Zr": {"count": 5, "shortest_Å": 2.77, "mean_Å": 2.88}}, "charge_e": -0.57, "volume_Å³": 16.9, "moment_μB": 0.0, "cell's_moment_μB": 0.6, "atoms_near": "Cu -1.55 1.00 -1.44; Cu 1.64 -0.81 1.55; Cu 0.79 0.23 -2.36; Cu -0.71 -2.52 0.68; Zr -1.32 -0.52 2.38; Cu -0.85 2.74 0.05; Zr 1.75 -2.03 -1.05; Zr 0.66 1.98 1.99; Zr -1.37 -1.75 -1.90; Zr 2.25 1.82 -0.48; Cu -2.86 1.31 0.61; Cu -2.96 -1.30 0.21"}, "host_atoms_displaced_over_1_Å_at_the_start": {"Zr": 1}, "rise_in_the_cell's_pressure_on_insertion_GPa": 1.11, "estimated_change_at_a_relaxed_volume_eV": {"solution_energy": -0.06, "barrier": 0.0}, "at_the_top": {"neighbours": {"Cu": {"count": 4, "shortest_Å": 2.33, "mean_Å": 2.47}, "Zr": {"count": 5, "shortest_Å": 2.75, "mean_Å": 2.88}}, "charge_e": -0.6, "volume_Å³": 17.7, "moment_μB": 0.0, "cell's_moment_μB": 1.6, "atoms_near": "Cu 1.21 0.02 1.99; Cu -1.65 1.31 -1.14; Cu 0.48 0.61 -2.43; Cu -1.25 -2.17 0.63; Zr 1.48 -1.82 -1.44; Zr -1.83 -0.04 2.16; Zr -1.72 -1.32 -1.91; Zr 1.75 2.30 -0.58; Zr -0.09 2.46 1.67; Cu 3.40 0.28 -0.96; Cu -3.47 -0.90 0.12"}, "moving_most_across_the_top": "Cu, 2.3 Å from the guest", "at_the_end": {"neighbours": {"Cu": {"count": 4, "shortest_Å": 2.26, "mean_Å": 2.64}, "Zr": {"count": 7, "shortest_Å": 2.65, "mean_Å": 2.97}}, "charge_e": null, "moment_μB": 0.0, "cell's_moment_μB": 1.4}, "jump_Å": 2.28, "neighbours_left_behind": 5, "other_atoms_that_moved_over_1_Å": ["Cu 1.6", "Zr 1.1"], "band": [[0.0, 0.0], [0.2, 0.08], [0.5, 0.24], [0.7, 0.29], [0.9, 0.25], [1.3, 0.19], [1.4, 0.2], [1.5, 0.24], [1.7, 0.28], [1.9, 0.28], [2.3, 0.22]], "band's_warnings": ["neb_end_point"], "other_bands'_tops_eV": ["0.29", "0.29", "0.43 (unfinished)", "0.83 (unfinished)"], "proposed_paths_that_gave_no_band": 2, "moved_with_spin": false, "rise_in_the_cell's_pressure_from_start_to_top_GPa": 0.05}}, {"cell": 3, "solution_energy_eV": {"r²SCAN": -0.53, "PBEsol": -0.44, "RPBE": -0.33}, "barrier_eV": {"r²SCAN": 0.51, "PBEsol": 0.57, "RPBE": 0.49}, "top_over_the_element_eV": {"r²SCAN": -0.02, "PBEsol": 0.14, "RPBE": 0.16}, "end_over_start_eV": {"r²SCAN": 0.07, "PBEsol": 0.18, "RPBE": 0.08}, "log10_of_the_hop's_rate_per_s": {"100 °C": {"r²SCAN": 6.0, "PBEsol": 5.2, "RPBE": 6.2, "spread": 1.0}, "400 °C": {"r²SCAN": 9.3, "PBEsol": 8.9, "RPBE": 9.4, "spread": 0.5}}, "in_r²SCAN": {"start's_distance_from_the_void_Å": 1.1, "at_the_start": {"neighbours": {"Cu": {"count": 3, "shortest_Å": 2.35, "mean_Å": 2.62}, "Zr": {"count": 6, "shortest_Å": 2.66, "mean_Å": 2.83}}, "charge_e": -0.76, "volume_Å³": 17.9, "moment_μB": 0.0, "cell's_moment_μB": 0.5, "atoms_near": "Cu -1.11 -0.54 2.00; Cu -0.86 1.64 -1.79; Zr 1.89 1.69 -0.80; Zr 2.09 -1.91 -0.09; Zr -2.63 1.01 0.27; Zr -1.06 -2.44 -0.97; Zr 0.74 -0.62 -2.70; Cu 1.35 -1.04 2.37; Zr 1.15 1.67 2.16; Cu -0.49 2.95 0.32; Cu -2.13 -0.39 -2.21; Cu -0.33 -2.75 1.46; Cu -1.53 1.92 2.61"}, "host_atoms_displaced_over_1_Å_at_the_start": {"Cu": 1}, "rise_in_the_cell's_pressure_on_insertion_GPa": 1.24, "estimated_change_at_a_relaxed_volume_eV": {"solution_energy": -0.07, "barrier": -0.02}, "at_the_top": {"neighbours": {"Cu": {"count": 5, "shortest_Å": 2.32, "mean_Å": 2.56}, "Zr": {"count": 5, "shortest_Å": 2.72, "mean_Å": 2.83}}, "charge_e": null, "moment_μB": 0.0, "cell's_moment_μB": 2.5, "atoms_near": "Cu -0.04 0.47 2.27; Cu -1.40 0.01 -2.01; Cu 0.22 -2.05 1.54; Cu -0.40 2.22 -1.37; Zr -0.32 -2.41 -1.21; Zr 1.42 -0.05 -2.35; Cu -2.04 -0.81 1.73; Zr -1.97 1.84 0.83; Zr 2.10 1.96 -0.16; Zr 2.66 -1.26 0.34; Cu 2.16 -0.28 2.78; Zr -3.39 -0.90 -0.45"}, "moving_most_across_the_top": "Zr, 2.7 Å from the guest", "at_the_end": {"neighbours": {"Cu": {"count": 4, "shortest_Å": 2.48, "mean_Å": 2.53}, "Zr": {"count": 7, "shortest_Å": 2.83, "mean_Å": 2.99}}, "charge_e": -0.78, "volume_Å³": 18.5, "moment_μB": 0.0, "cell's_moment_μB": 2.8}, "jump_Å": 2.25, "neighbours_left_behind": 4, "other_atoms_that_moved_over_1_Å": ["Cu 2.8", "Zr 2.2", "Cu 2.2", "Cu 1.6", "Zr 1.2"], "band": [[0.0, 0.0], [0.5, 0.28], [1.0, 0.55], [1.3, 0.42], [1.4, 0.33], [1.7, 0.34], [2.1, 0.41], [2.2, 0.43], [2.2, 0.45], [2.2, 0.34], [2.2, 0.06]], "other_bands'_tops_eV": ["0.55", "0.66", "1.05", "0.66 (unfinished)", "1.06 (unfinished)", "1.39 (unfinished)"], "moved_with_spin": false, "rise_in_the_cell's_pressure_from_start_to_top_GPa": 0.15}}, {"cell": 3, "solution_energy_eV": {"r²SCAN": -0.77, "PBEsol": -0.6, "RPBE": -0.54}, "barrier_eV": {"r²SCAN": 1.11, "PBEsol": 0.88, "RPBE": 0.92}, "top_over_the_element_eV": {"r²SCAN": 0.34, "PBEsol": 0.28, "RPBE": 0.38}, "end_over_start_eV": {"r²SCAN": 0.3, "PBEsol": 0.28, "RPBE": 0.28}, "log10_of_the_hop's_rate_per_s": {"100 °C": {"r²SCAN": -2.1, "PBEsol": 1.0, "RPBE": 0.5, "spread": 3.1}, "400 °C": {"r²SCAN": 4.8, "PBEsol": 6.5, "RPBE": 6.3, "spread": 1.7}}, "in_r²SCAN": {"start's_distance_from_the_void_Å": 1.3, "at_the_start": {"neighbours": {"Cu": {"count": 3, "shortest_Å": 2.59, "mean_Å": 2.73}, "Zr": {"count": 7, "shortest_Å": 2.76, "mean_Å": 2.93}}, "charge_e": null, "moment_μB": 0.0, "cell's_moment_μB": 0.5, "atoms_near": "Cu -0.78 1.93 -1.54; Cu -0.81 1.01 2.29; Zr 0.50 -0.15 -2.71; Zr 2.01 0.31 1.88; Zr -2.75 0.59 -0.09; Zr -1.31 -1.72 1.97; Cu -0.66 2.79 0.72; Zr 1.25 -2.68 0.07; Zr 1.79 2.35 -0.77; Zr -1.85 -2.43 -1.05; Cu -2.25 0.24 -2.72"}, "host_atoms_displaced_over_1_Å_at_the_start": {"Cu": 2, "Zr": 2}, "rise_in_the_cell's_pressure_on_insertion_GPa": 1.32, "estimated_change_at_a_relaxed_volume_eV": {"solution_energy": -0.08, "barrier": 0.04}, "at_the_top": {"neighbours": {"Cu": {"count": 4, "shortest_Å": 2.3, "mean_Å": 2.55}, "Zr": {"count": 5, "shortest_Å": 2.62, "mean_Å": 2.81}}, "charge_e": -0.85, "volume_Å³": 18.7, "moment_μB": 0.0, "cell's_moment_μB": 3.3, "atoms_near": "Cu -1.45 1.69 -0.57; Cu 1.46 -1.95 -0.63; Cu 0.63 2.50 0.36; Zr -0.80 -2.29 0.98; Zr 2.50 0.62 -0.59; Cu 0.36 1.43 -2.34; Zr -1.13 1.14 2.26; Zr -0.82 -1.34 -2.46; Zr -3.04 -0.52 -0.26; Cu 1.73 -0.60 -2.77; Zr 2.25 -1.82 2.05; Zr 2.07 1.13 2.71"}, "moving_most_across_the_top": "the guest", "at_the_end": {"neighbours": {"Cu": {"count": 4, "shortest_Å": 2.36, "mean_Å": 2.44}, "Zr": {"count": 5, "shortest_Å": 2.75, "mean_Å": 2.9}}, "charge_e": null, "moment_μB": 0.0, "cell's_moment_μB": 1.4}, "jump_Å": 4.96, "neighbours_left_behind": 9, "other_atoms_that_moved_over_1_Å": ["Cu 1.3", "Zr 1.3", "Cu 1.2", "Zr 1.1", "Cu 1.0"], "band": [[0.0, 0.0], [0.1, 0.1], [0.8, 0.12], [1.5, 0.18], [2.4], [3.1, 0.55], [3.3, 0.57], [3.7, 0.7], [5.0, 0.54], [5.0, 0.47], [5.0, 0.18]], "other_bands'_tops_eV": ["0.96", "1.30 (unfinished)", "1.48 (unfinished)", "1.15 (unfinished)"], "moved_with_spin": false, "rise_in_the_cell's_pressure_from_start_to_top_GPa": -0.39}}], "run_times": ["a search for paths on the learned potential PET-MAD-S 1.6 (101 atoms): 3,922 s on 16 vCPUs (AMD EPYC).", "r²SCAN relaxations and elastic bands in our DFT code, for a guest in a void, 14 runs (101 atoms): 37 to 141 s each on one H100.", "searches for saddles and their ends with a learned potential, and not DFT, 6 runs (101 atoms): 102 to 164 s each on one shared H100.", "searches for lower electronic states, and single points in r²SCAN, PBEsol and RPBE, in our DFT code, 7 runs (100 to 101 atoms): 48 to 294 s each on one H100.", "a search for paths on the learned potential PET-MAD-S 1.6, 2 runs (101 atoms): 1,914 to 2,308 s each on 4 vCPUs (AMD EPYC).", "r²SCAN relaxation of an element's crystal in our DFT code (4 atoms): 23 s on 8 vCPUs (AMD EPYC).", "PBEsol relaxation of an element's crystal in our DFT code (4 atoms): 18 s on 8 vCPUs (AMD EPYC).", "RPBE relaxation of an element's crystal in our DFT code (4 atoms): 18 s on 8 vCPUs (AMD EPYC).", "searches for lower electronic states, and single points in r²SCAN, PBEsol and RPBE, in our DFT code, 2 runs (100 atoms): 63 to 140 s each on one H200."]}